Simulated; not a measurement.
{"formula": "Rb2NpTaS6", "space_group": "R-3m", "property": "relaxed structure and formation energy", "method": {"name": "r²SCAN+rVV10", "program": "dft", "known_error": "On compounds of Pa to Cm in our tests, with or without rVV10, it missed over 50 measured formation enthalpies by 0.07 to 0.08 eV per atom and 147 volumes by 2.2% on average."}, "notes": ["A learned potential took the relaxation's first steps, and DFT finished it. No distortion of lower symmetry was looked for, except any that an order of spins or orbitals brings, so the crystal may be unstable against one.", "The values with spin–orbit coupling rest on a further run, with no atom moved and the spins started along c. All the others leave it out. With Pa to Cm we haven't tested the coupling's effect on the formation energy against measurement, and it can differ much between functionals and between programs.", "The hull is built from a list of measured and predicted phases of these elements, in the same method. Most of those were relaxed by a learned potential and then loosely by DFT, which in a few left the potential's cell as it was.", "In our tests the cohesive energies of 22 transition metals missed by 0.4 eV per atom on average, and a compound carries its elements' errors in proportion.", "In our tests the cohesive energies of Th to Cm missed by up to 1 eV per atom.", "A label such as Rb1 counts that element's sites, in the structure's order.", "The formation energy is relative to bcc Rb, α-Np, bcc Ta and orthorhombic S₈.", "Our list of phases has no other structure of this formula, so none was compared.", "A partly filled 5f shell has several states in r²SCAN, and a calculation can end in one that is up to 0.1 eV per atom above the lowest, with another gap and another ranking of the magnetic orders.", "The moments on neptunium are the spins alone, without the orbital moment, which opposes the spin and is usually as large or larger. The real moments on neptunium, and their order, may be quite different, or they may vanish.", "Neptunium has no stable isotope, so this crystal is radioactive.", "Its band edges weren't searched for again with spin–orbit coupling, so its gap with that may be too wide. Its two gaps alone don't show whether spin–orbit coupling has inverted the bands.", "r²SCAN+rVV10 can choose the wrong magnetic order, or give one to a crystal that really has none."], "structure": {"cell": {"a": 7.127, "c": 36.094}, "sites": [["Rb", "6c", 0, 0, 0.1267], ["Rb", "6c", 0, 0, 0.2895], ["Np", "6c", 0, 0, 0.4116], ["Ta", "3a", 0, 0, 0], ["Ta", "3b", 0, 0, 0.5], ["S", "18h", 0.1584, 0.8416, 0.4591], ["S", "18h", 0.1597, 0.8403, 0.0391]], "relaxed_in": "r²SCAN+rVV10", "before_relaxation": {"source": "a calculated one from the Alexandria database", "space_group": "R-3m", "cell": {"a": 7.246, "c": 36.083}, "sites": [["Rb", "6c", 0, 0, 0.127], ["Rb", "6c", 0, 0, 0.2894], ["Np", "6c", 0, 0, 0.4109], ["Ta", "3a", 0, 0, 0], ["Ta", "3b", 0, 0, 0.5], ["S", "18h", 0.1559, 0.8441, 0.4585], ["S", "18h", 0.1598, 0.8402, 0.0391]]}}, "values": {"formation_energy_eV_per_atom": -1.38, "energy_above_hull_meV_per_atom": 117, "cohesive_energy_eV_per_atom": 4.72, "band_gap_eV": 0.2, "gap_is_direct": true, "least_direct_gap_eV": 0.2, "density_g_per_cm3": 4.9, "volume_Å3_per_atom": 26.46, "magnetic_order": "antiferromagnetic", "kind_of_order_is_decided_in_this_method": true, "net_moment_μB_per_formula_unit": 0.0, "formation_energy_with_spin_orbit_eV_per_atom": -1.389, "band_gap_with_spin_orbit_eV": 0.11, "dimensions_of_bonding": 3, "is_polar": false, "nearest_neighbours_Å": {"Ta–S": 2.42, "Np–S": 2.57, "Rb–S": 3.57}, "neighbours": {"Rb1 and Rb2": "12 S at 3.57 to 3.73 Å", "Np": "6 S (3 at 2.57 and 3 at 2.60 Å) and 1 Ta at 3.19 Å [NpS₆ octahedron, angles 81 to 93°]", "Ta1": "6 S at 2.42 Å [TaS₆ octahedron]", "Ta2": "6 S at 2.45 Å and 2 Np at 3.19 Å [TaS₆ octahedron]", "S1 and S2": "1 Ta at 2.42 to 2.45 Å, 1 Np at 2.57 to 2.60 Å and 4 Rb at 3.57 to 3.73 Å"}, "lowest_mixture_of_other_formulas": [{"formula": "RbNp2S6", "space_group": "Immm", "share_of_atoms": 0.346, "formation_energy_eV_per_atom": -1.56, "structure_is_from": "OQMD"}, {"formula": "RbTaS3", "space_group": "Pnma", "share_of_atoms": 0.346, "formation_energy_eV_per_atom": -1.33, "structure_is_by_analogy": true}, {"formula": "Rb3TaS4", "space_group": "Pnma", "share_of_atoms": 0.246, "formation_energy_eV_per_atom": -1.5, "structure_is_from": "the Materials Project"}, {"formula": "Np3S5", "space_group": "Pnma", "share_of_atoms": 0.061, "formation_energy_eV_per_atom": -2.07, "structure_is_from": "the Materials Project"}], "energy_above_that_mixture_meV_per_atom": 117}, "notes_on_the_results": {"notes": ["Through its 6 S, Np shares a face with 1 Ta, and corners with 3 Ta. Through its 6 S, Ta1 shares corners with 6 Np. Through its 6 S, Ta2 shares faces with 2 Np. That count leaves out Rb.", "Its gap is called direct or indirect in the zone of the magnetic cell, which is twice as large as the crystal's primitive cell and folds its bands. r²SCAN puts the filled 5f levels of neptunium too high and the empty ones too low, so the real gap may be much wider than r²SCAN's."]}, "run_times": {"relaxation_and_ground_state": ["The learned potential PET-OMat, first guess at the structure, which DFT may not use (20 atoms): 10 s on 4 vCPUs (AMD EPYC).", "r²SCAN+rVV10 single point, 2 runs (20 atoms): 55 s (64 k-points, light settings) and 2.1 min (25 k-points, spin-polarised) on 4 vCPUs (Intel Xeon).", "r²SCAN+rVV10 single point, 17 runs (spin-polarised): from 18 s (20 atoms, 64 k-points, light settings) to 3.6 min (40 atoms, 128 k-points) on 16 vCPUs, summing to 18 min.", "r²SCAN+rVV10 relaxation, 2 runs (spin-polarised, 6 steps): 3.4 min (20 atoms, 108 k-points) and 5.8 min (40 atoms, 16 k-points) on 16 vCPUs (Intel Xeon).", "r²SCAN+rVV10 single point with band energies, 3 runs (40 atoms, spin-polarised): from 2.1 min (12 k-points, bands at 8 k-points) to 8.0 min (128 k-points, bands at 42 k-points) on 16 vCPUs (Intel Xeon), summing to 14 min.", "r²SCAN+rVV10+SOC single point with band energies (40 atoms, 12 k-points, bands at 8 k-points): 29 min on 16 vCPUs (Intel Xeon).", "Together these used 19 vCPU-hours."]}}